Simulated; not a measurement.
{"formula": "BaCaPb", "space_group": "Pnma", "property": "dielectric response", "method": {"name": "r²SCAN perturbation theory, at 0 K", "program": "dft", "known_error": "In our tests against measurements, in r²SCAN, electronic permittivities of main-group and closed-shell compounds were typically 4% too high (65 crystals), and static ones from 20 to 40 were 16% off (20, mostly measured at room temperature)."}, "notes": ["In our tests on crystals that have gaps under 1.5 eV and no Pb or Bi, the electronic permittivity was up to 40% off.", "The indices and the reflectance, at normal incidence, hold well below the gap and above the vibrations, and the polarisability is by Clausius and Mossotti's relation. A single permittivity is a mean over directions, and the single index and the reflectance follow from the mean electronic permittivity. The principal indices are listed lowest first, and the birefringence is their spread.", "Tensors have x along a and y in the plane of a and b, and a Born tensor is that of the atom at its site's listed position, with a row for each direction of the field.", "The listed frequencies are harmonic, at Γ and transverse, with each degenerate set given once. Stability away from Γ wasn't calculated.", "The remaining notes are on the crystal's structure and ground state.", "The ground state's two gaps alone don't show whether spin–orbit coupling has inverted the bands.", "Without spin–orbit coupling, the gap in r²SCAN of a compound of Pb, Bi or Po can be far wider than the real one, as it is in PbTe and Bi₂Te₃.", "With spin–orbit coupling a gap in r²SCAN is usually too narrow, unless the bands are inverted, so it needn't be nearer the real one than the gap without."], "caution": "Some of these results are doubtful; see the notes after them.", "structure": {"cell": {"a": 8.955, "b": 5.354, "c": 9.745}, "sites": [["Ba", "4c", 0.0208, 0.25, 0.1816], ["Ca", "4c", 0.144, 0.25, 0.5724], ["Pb", "4c", 0.2758, 0.25, 0.8927]], "relaxed_in": "r²SCAN", "starting_structure": "a calculated one from the Materials Project"}, "values": {"static_permittivity": 27.0, "electronic_permittivity": 15.5, "ionic_permittivity": 11.5, "refractive_index": 3.94, "principal_refractive_indices": [3.883, 3.895, 4.027], "birefringence": 0.144, "reflectance_below_the_gap": 0.354, "electronic_polarisability_Å3_per_formula_unit": 23.1, "static_permittivity_tensor": [[25.9, 0, 0], [0, 29.3, 0], [0, 0, 25.9]], "electronic_permittivity_tensor": [[15.1, 0, 0], [0, 16.2, 0], [0, 0, 15.2]], "born_charges_e": [{"site": "Ba", "mean": 2.4, "tensor": [[2.38, 0, 0.09], [0, 2.6, 0], [0.26, 0, 2.21]]}, {"site": "Ca", "mean": 1.56, "tensor": [[1.44, 0, 0.07], [0, 1.54, 0], [0.03, 0, 1.71]]}, {"site": "Pb", "mean": -3.96, "tensor": [[-3.81, 0, 0.02], [0, -4.14, 0], [-0.17, 0, -3.93]]}], "infrared_active_frequencies_cm-1": [51, 53, 65, 67, 68, 76, 83, 131, 140, 149, 160, 162], "permittivity_that_each_adds": [0.31, 0.08, 3.89, 2.48, 2.07, 0.75, 0.53, 0.43, 0.29, 0.47, 0.2, 0.04], "other_optical_frequencies_cm-1": [45, 51, 55, 56, 56, 57, 61, 61, 64, 64, 70, 70, 72, 85, 142, 147, 151, 153, 159, 163, 167], "highest_polar_longitudinal_frequency_cm-1": 165}, "ground_state": {"method": "r²SCAN", "program": "dft", "energy_above_hull_meV_per_atom": 0, "magnetic_order": "none"}, "notes_on_the_results": {"notes": ["The k-mesh may be coarse for the vibrations. It wasn't refined further, since a small error in their forces would change the static permittivity by under 4%.", "The least direct gap is only 0.55 eV in r²SCAN, whose gaps are usually too narrow, and spin–orbit coupling is left out, so the electronic permittivity and the figures that follow from it may be far off.", "Of the 11.5 that the ions add to the mean permittivity, 3.89 comes from the vibration at 65 cm⁻¹ (kinetic energy 61% Ba and 38% Pb), 2.48 from that at 67 cm⁻¹ (59% Ba and 39% Pb) and 2.07 from that at 68 cm⁻¹ (53% Pb and 47% Ba). The lowest vibration that adds 0.1 or more is at 51 cm⁻¹ (82% Ba and 15% Pb), and adds 0.31. The polar vibrations' mean frequency, weighted by what each adds and taken over inverse squares, is 70 cm⁻¹.", "The lowest optical vibration's kinetic energy is 73% Pb and 24% Ba, and the highest one's 93% Ca.", "Spin–orbit coupling may invert the bands, and these values, which leave it out, could then be far off.", "The structure's symmetry forbids piezoelectricity."]}, "run_times": {"this_property": ["r²SCAN DFPT Γ-point phonons, permittivity and Born charges with their ground state (12 atoms, 90 k-points, further k-points of its own for the field's response): 11 min on 4 vCPUs (Intel Xeon Platinum 8375C)."]}}